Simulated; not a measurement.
{"title": "A matched pair for the selective deposition of Ru: Ru(tmm)(CO)₃, with EtI as the inhibitor, on Ru(0001) and on SiOCH", "precursor": "Ru(tmm)(CO)₃ [tricarbonyl(trimethylenemethane)ruthenium]", "inhibitor": "EtI [iodoethane]", "series": ["Selective deposition: Ru(tmm)(CO)₃ [tricarbonyl(trimethylenemethane)ruthenium], after each inhibitor, on two surfaces. The first is bare Ru(0001), and the second is methylated amorphous SiO₂ (a model of SiOCH), with 2.8 Si–CH₃ and 1.4 OH per nm²"], "method": "Plane-wave PAW DFT, on periodic slabs. Learned potentials quenched any glass and proposed the poses and paths, and r²SCAN+rVV10 refined the lowest, so it gives the structures, bond lengths and charges. The other functionals' energies are single points on those structures, with hybrids only where the slab has a gap. A lower pose or path may exist, and only a few sorts of first reaction were searched. On a layer those were up to three sorts at what is left of the surface, and one attack on the inhibitor.", "known_errors": "Such calculations failed our test of whether they predict a measured selectivity. A kinetic rule, which we fixed beforehand, turned their energies into a call of growth on one surface, on the other, or with no selectivity. It was right for 22 of 50 published cases (44%), where always saying “no selectivity” is right for 25. Of the 25 selective cases it got 6 and had 3 backwards, and it called 9 of the other 25 selective. Where all the functionals agreed it was right for 19 of 38. On 24 further cases it got 11, as does that same guess. This tests the slabs, the energies and that rule together, and says nothing of any one energy's accuracy. The simpler comparisons of rates that are given here weren't tested themselves, and neither they nor the methods' agreement should be read as a forecast of whether or where a film grows. Each surface is one small, ideal patch, which is taken to stay as it is. A rate is that of the most reactive site that was found, however scarce, so a face with few such sites can seem as reactive as one with many. Steps, grain boundaries, dirt, later reactions, the precursor's decomposition in the gas and the growth of nuclei are left out, so a ratio of first steps' rates isn't a film's selectivity. This method's transition states missed our check against measurements: r²SCAN+rVV10 put 18 of 19, mostly of small molecules on silicon and metals, lower against the gas than experiments do, and was off by 0.38 eV on average (76% of their mean size, or 3.7 decades in a rate at 250 °C), and rev-vdW-DF2 by 0.30 eV (59%). A second check judged r²SCAN+rVV10's mean errors by pass marks that we fixed beforehand. Its measurements are mostly of small molecules, and its desorptions mostly of weakly bound ones, near 200 K. The 55 free-energy barriers to desorption from metals were 22% off, mostly too high, which passes, but is no better than guessing one value for all (rev-vdW-DF2 was 30% off, mostly too low, and misses). Without Au and Ag r²SCAN+rVV10's error is 32%, which would miss. The 31 on bare oxides and graphite were 18% off, which passes (rev-vdW-DF2 was 29% off, and misses). The 20 prefactors of desorption were 1.5 decades off, mostly too high, which only just passes, but is no better than guessing one value for all. The 16 free-energy barriers to a first reaction on metals were 26% off, mostly too low, which misses (rev-vdW-DF2 was 26% off, mostly too low, and misses). The 14 free-energy barriers to a layer's decomposition on metals were 51% off, mostly too high, which misses, and is no better than guessing one value for all (rev-vdW-DF2 was 50% off, and misses). The worst was four times too high, in a perfect layer that left its fragments no free site, and 3 more layers gave no value. The 10 chances that a precursor reacts at a collision were 4.2 decades off, too high in 8, which misses, and is no better than guessing one value for all (rev-vdW-DF2 was 4.0 decades off, too high in 8, and misses). About half of those references are our estimates from the dose that saturates a face, whereas the calculation is for its best site. The 12 chances that H₂ or CH₄ reacts at a collision with a metal were 1.6 decades off, too high in 12, which passes (rev-vdW-DF2 was 1.0 decades off, too high in 10, and passes). The 43 full layers' densities were 27% off, which misses. On metals the outcome was right for 42 of 43 molecules that react on heating, and 18 of 27 that leave whole, which misses. Another 5 of its slowest cases hadn't ended. No rate was checked for a precursor of Mo, Ru or Hf, on a native oxide, or for any precursor on a layer. The SiOCH slab may not be in its lowest form. ", "definitions": "Energies are electronic ones, in eV, with no zero-point term. A binding energy, a top and a reaction energy count from the surface and the molecule apart, and are negative where they lie lower. A reaction's top is its highest saddle, or what stands in for one, and its products may lie higher still. Its barrier is that top above the whole molecule's bound state, as it's given. No barrier was searched between that state and the gas or a path's start, so the desorption barrier is taken as the binding's size. A reaction's values are those of the site where its path was followed, and its product may lie lower at another. A table of the fastest reaction's rates takes each method's own fastest at each temperature. But on a layer each reaction's way in from the gas was followed too, and gives the top where it's the harder step. A star marks what is bound to the surface, and ·H a molecule or ligand that has taken up a hydrogen.", "rates": {"about": "Rates are by transition-state theory, from each named method's energies on r²SCAN+rVV10's structures, with a value for each temperature. The spread is the range of the methods' logarithms. rev-vdW-DF2 and optB88-vdW are close kin, so their agreement shows little. Gases are ideal, with their translation, rigid rotation, symmetry number and spin. Calculated vibrations are r²SCAN+rVV10's harmonic ones, of the whole molecule and of the surface's light atoms that it engages. A small imaginary one counts as real, and any under 50 cm⁻¹ is raised to that. Estimated vibrations come from a rule of ours, which turns a gas's rigid motions into soft vibrations and is fitted to calculated ones, so their prefactors are only typical ones. On 919 calculated states, most of them outside that fit, it misses the free energy's thermal part by 12% on average (about 13-fold in a rate at 280 °C), and by far more with bulky ligands, so it's shifted to match a like calculated state where there is one. For a bulky precursor that is bonded or reacting on an insulator's layer, that shift instead comes from fits of ours to how tightly its structure is held, made on about 4,000 calculated states. With each face left out in turn, they miss those states' thermal part by 5% on average (about threefold in a rate at 250 °C). They're less sure in the most crowded states, and at a top that is no saddle. On a conductor's layer the same fits are used, and are less sure, since they were made on insulators. They're corrected there by half of their mean miss on the clean face, for that precursor or else for others. Every site is taken to cover 0.2 nm², to match the calculated one, to ignore its neighbours and to trap each molecule that strikes it while it's empty. Desorption follows from that by detailed balance. “At once” marks a constant over kT/h, about 10¹³ s⁻¹, where this theory fails and no spread is given. A reaction's rate is how fast an unreacted site is converted for good, if that were its only reaction. A product can fall back until its by-product leaves, or until a further step uses it up, which is assumed to take a second. Only the time that a site spends unreacted is counted, so a rate can exceed that step's. An H atom that splits off an arriving molecule on a metal is assumed not to return. The rate includes the wait for a molecule, so it can't exceed the collisions, and methods that all reach that limit may still differ on the barrier. Tunnelling, other conformers and a weakly bound molecule's free gliding are left out, so the spread isn't the whole error. These are single steps on an ideal face, and not rates of growth.", "celsius": [150, 250, 350], "pressures_Pa": {"precursor": 10, "inhibitor": 100}}, "surfaces": {"Ru(0001)": {"is": "bare Ru(0001)", "work_function_eV": {"r²SCAN+rVV10": 5.15}}, "SiOCH": {"is": "methylated amorphous SiO₂ (a model of SiOCH), with 2.8 Si–CH₃ and 1.4 OH per nm²", "note": "This is one patch of 1.5 nm² of one glass, whose sites differ from each other and from other patches'. It has strained small rings, and hollows about 5 Å deep. Its methyls are all on top, where a real low-k film also has them inside, and often pores.", "slab's_band_edges_from_the_vacuum_eV": {"r²SCAN+rVV10": {"highest_filled": -7.73, "lowest_empty": -1.43}, "HSE06-D3(BJ)": {"highest_filled": -8.57, "lowest_empty": -1.24}}}}, "precursor_on_the_clean_surfaces": {"Ru(0001)": {"doubts": ["Some of these results are doubtful; see the notes after them."], "whole_molecule": {"held_by": "10 bonds between its C and the face's Ru, 3 bonds between its Ru and the face's Ru and 1 bond between its O and the face's Ru", "shortest_distances_Å": {"its C to the face's Ru": 2.0, "its Ru to the face's Ru": 2.66, "its O to the face's Ru": 2.19}, "its_most_stretched_bond": "Ru–C, by 61%", "bader_charge_of_the_bound_molecule_e": -1.39, "binding_energy_eV": {"r²SCAN+rVV10": -4.17, "rev-vdW-DF2": -3.54, "optB88-vdW": -3.2, "spread": "0.97 eV (23%)"}, "vibrations": "calculated", "desorption": {"log10_prefactor_per_second_at_250_C": 18.9, "log10_rate_constant_per_second": {"r²SCAN+rVV10": [-32.3, -22.5, -15.8], "rev-vdW-DF2": [-24.7, -16.3, -10.7], "optB88-vdW": [-20.7, -13.1, -8.0], "spread": [11.6, 9.4, 7.8]}}}, "fastest_reaction_by_r²SCAN+rVV10_at_250_C": {"equation": "Ru(tmm)(CO)₃ → C₇H₅O₃Ru* + H*, by C–H scission", "doubts": ["Its top is the highest structure on the lowest way through all that DFT's search calculated, and may be no true saddle.", "Some of these results are doubtful; see the notes after them."], "sort": "scission of one of its C–H bonds", "lengths_at_its_top_Å": {"C–H, parting": 1.57}, "bader_charge_of_the_gas's_atoms_at_its_end_e": -1.74, "reaction_energy_eV": {"r²SCAN+rVV10": -4.55, "rev-vdW-DF2": -3.88, "optB88-vdW": -3.49, "spread": "1.06 eV (23%)"}, "vibrations": "calculated", "log10_prefactor_per_second_at_250_C": 13.1, "notes_on_the_results": {"doubts": ["An approximate top stands in for its transition state, so its rate is rough."]}}, "other_reactions": [{"equation": "Ru(tmm)(CO)₃ → Ru(tmm)(CO)₂* + CO*", "doubts": ["Some of these results are doubtful; see the notes after them."], "r²SCAN+rVV10": {"reaction_energy_eV": -4.26}, "notes_on_the_results": {"doubts": ["At 250 °C its product mostly falls back.", "Its top has no imaginary vibration among the atoms that were moved, so it's very flat, or needs more of the face to move.", "Its reaction energy is that of a lower form of the product, to which no way was calculated."]}}], "notes_on_the_results": {"doubts": ["The bound molecule has a bond far longer than in the gas (Ru–C, by 61%), so it's only loosely called whole. Its binding, and the barriers that count from it, are those of a molecule that has already opened or partly come apart."]}}, "SiOCH": {"cell": "1.45 nm², 109 atoms before the gas, 1×1 k-points and 540 eV", "whole_molecule": {"held_by": "1 hydrogen bond between its O and the face's H", "shortest_distances_Å": {"its O to the face's H": 2.1}, "bader_charge_of_the_bound_molecule_e": 0.0, "binding_energy_eV": {"r²SCAN+rVV10": -0.62, "rev-vdW-DF2": -0.55, "optB88-vdW": -0.78, "HSE06-D3(BJ)": -0.7, "ωB97M-V": -0.64, "spread": "0.23 eV (37%)"}, "vibrations": "calculated", "desorption": {"log10_prefactor_per_second_at_250_C": 17.4, "log10_rate_constant_per_second": {"r²SCAN+rVV10": [11.4, 12.6, "at once"], "rev-vdW-DF2": [12.3, "at once", "at once"], "optB88-vdW": [9.5, 11.0, 12.0], "HSE06-D3(BJ)": [10.5, 11.8, 12.7], "ωB97M-V": [11.2, 12.4, "at once"], "spread": [2.8, null, null]}}}, "fastest_reaction_by_r²SCAN+rVV10_at_250_C": {"equation": "O–H* + Ru(tmm)(CO)₃ → O–Ru(CO)₃(tmm·H)*", "doubts": ["Some of these results are doubtful; see the notes after them."], "sort": "addition of the face's O–H to its tmm ligand and its Ru", "lengths_at_its_top_Å": {"O–H, parting": 0.99, "H–C, forming": 1.87, "Ru–O, forming": 2.7}, "bader_charge_of_the_gas's_atoms_at_its_end_e": 0.73, "reaction_energy_eV": {"r²SCAN+rVV10": -0.94, "rev-vdW-DF2": -0.77, "optB88-vdW": -1.09, "HSE06-D3(BJ)": -0.95, "ωB97M-V": -1.05, "spread": "0.32 eV (34%)"}, "vibrations": "calculated", "log10_prefactor_per_second_at_250_C": 13.0, "notes_on_the_results": {"doubts": ["By r²SCAN+rVV10 at 250 °C its product mostly falls back, so its rate rests on the assumed further step, and would be higher if that is quicker.", "Its saddle is very loose, or another motion's.", "Its reaction energy is that of a lower form of the product, to which no way was calculated."]}}, "other_reactions": [{"equation": "Ru(tmm)(CO)₃ → Ru(tmm)(CO)₂* + CO", "r²SCAN+rVV10": {"reaction_energy_with_the_by_product_in_the_gas_eV": 1.17}}]}}, "inhibitor_on_the_clean_surfaces": {"Ru(0001)": {"whole_molecule": {"held_by": "3 bonds between its I and the face's Ru", "shortest_distances_Å": {"its I to the face's Ru": 2.68}, "its_most_stretched_bond": "C–I, by 4%", "bader_charge_of_the_bound_molecule_e": 0.11, "binding_energy_eV": {"r²SCAN+rVV10": -1.62, "rev-vdW-DF2": -1.41, "optB88-vdW": -1.37, "spread": "0.25 eV (15%)"}, "vibrations": "calculated", "desorption": {"log10_prefactor_per_second_at_250_C": 16.3, "log10_rate_constant_per_second": {"r²SCAN+rVV10": [-2.1, 1.5, 3.8], "rev-vdW-DF2": [0.5, 3.5, 5.5], "optB88-vdW": [0.9, 3.9, 5.9], "spread": [3.0, 2.4, 2.1]}}}, "fastest_reaction_by_r²SCAN+rVV10_at_250_C": {"equation": "EtI → C₂H₄* + I* + H*, in which further bonds part too", "doubts": ["Some of these results are doubtful; see the notes after them."], "sort": "scission of one of its C–H bonds", "lengths_at_its_top_Å": {"C–H, parting": 1.17}, "bader_charge_of_the_gas's_atoms_at_its_end_e": -0.84, "reaction_energy_eV": {"r²SCAN+rVV10": -3.89, "rev-vdW-DF2": -3.39, "optB88-vdW": -3.15, "spread": "0.74 eV (19%)"}, "vibrations": "calculated", "log10_prefactor_per_second_at_250_C": 13.6, "notes_on_the_results": {"doubts": ["Another proposed path, which might be lower, came to nothing in DFT.", "Bonds other than its own changed too, and the energies include that.", "Its reaction energy is that of a lower form of the product, to which no way was calculated."]}}, "other_reactions": [{"equation": "EtI → I* + C₂H₅*", "r²SCAN+rVV10": {"reaction_energy_eV": -3.34}}]}, "SiOCH": {"cell": "1.45 nm², 109 atoms before the gas, 1×1 k-points and 540 eV", "whole_molecule": {"held_by": "1 hydrogen bond between its I and the face's H", "shortest_distances_Å": {"its I to the face's H": 2.67}, "bader_charge_of_the_bound_molecule_e": 0.04, "binding_energy_eV": {"r²SCAN+rVV10": -0.54, "rev-vdW-DF2": -0.53, "optB88-vdW": -0.73, "HSE06-D3(BJ)": -0.7, "ωB97M-V": -0.58, "spread": "0.20 eV (37%)"}, "vibrations": "calculated", "desorption": {"log10_prefactor_per_second_at_250_C": 16.5, "log10_rate_constant_per_second": {"r²SCAN+rVV10": [11.4, 12.4, 13.1], "rev-vdW-DF2": [11.6, 12.5, "at once"], "optB88-vdW": [9.2, 10.6, 11.5], "HSE06-D3(BJ)": [9.6, 10.9, 11.8], "ωB97M-V": [10.9, 12.0, 12.7], "spread": [2.4, 1.9, null]}}}, "fastest_reaction_by_r²SCAN+rVV10_at_250_C": {"equation": "O–H* + EtI → O–C₂H₅* + HI", "sort": "exchange of its I with the face's O–H", "lengths_at_its_top_Å": {"O–H, parting": 1.0, "C–I, parting": 3.28, "H–I, forming": 2.28, "C–O, forming": 2.32}, "reaction_energy_with_the_by_product_in_the_gas_eV": {"r²SCAN+rVV10": 0.25, "rev-vdW-DF2": 0.23, "optB88-vdW": 0.14, "HSE06-D3(BJ)": 0.23, "spread": "0.11 eV (44%)"}, "desorption_barrier_of_the_by_product_eV": {"r²SCAN+rVV10": 0.3, "rev-vdW-DF2": 0.29, "optB88-vdW": 0.34, "HSE06-D3(BJ)": 0.35, "spread": "0.06 eV (20%)"}, "vibrations": "calculated", "log10_prefactor_per_second_at_250_C": 13.0}}}, "inhibitor_layers": {"Ru(0001)": {"form": "a layer of C₂H₄ and I from EtI, held by C–Ru bonds (EtI → C₂H₄* + I* + ½ H₂)", "doubts": ["Some of these results are doubtful; see the notes after them."], "molecules_in_the_cell": 4, "molecules_per_nm2": 2.5, "height_Å": 2.7, "bonds_to_the_face_of_its_largest_fragment": {"C–Ru": {"for_each_molecule": 4.0, "mean_Å": 2.29}}, "share_of_the_face_hidden_from_above": 0.78, "widest_opening_from_above_Å": 2.9, "widest_opening_with_one_missing_Å": 5.2, "energy_of_adding_the_first_eV": {"r²SCAN+rVV10": -3.25, "rev-vdW-DF2": -2.88, "optB88-vdW": -2.7, "spread": "0.55 eV (17%)"}, "notes_on_the_results": {"doubts": ["A lone molecule's first product reacted further as DFT relaxed it, and the layer is of what it became. In a crowded layer that might not happen."]}}, "SiOCH": {"no_layer": "No layer was built, since by r²SCAN+rVV10 the whole molecule leaves within a second even at 100 °C, and no reaction that was found would leave a lasting product within an hour at 1 kPa and up to 400 °C."}}, "precursor_on_a_full_layer": {"Ru(0001)": {"cell": "1.57 nm², with 128 atoms in the slab and its layer, 2×2 k-points and a cutoff of 540 eV", "not_searched": ["No attack on the inhibitor was searched, since none of the usual sorts suits it and this precursor."], "whole_molecule": {"held_by": "no bond or hydrogen bond, going by distances", "shortest_distances_Å": {"its H to an inhibitor's H": 2.26}, "height_of_its_Ru_above_the_undisturbed_layer's_highest_heavy_atom_Å": 3.4, "bader_charge_of_the_bound_molecule_e": -0.05, "binding_energy_eV": {"r²SCAN+rVV10": -0.68, "rev-vdW-DF2": -0.54, "optB88-vdW": -0.72, "spread": "0.18 eV (26%)"}, "vibrations": "estimated", "desorption": {"log10_prefactor_per_second_at_250_C": 17.6, "log10_rate_constant_per_second": {"r²SCAN+rVV10": [10.7, 12.1, 12.9], "rev-vdW-DF2": [12.4, "at once", "at once"], "optB88-vdW": [10.3, 11.7, 12.6], "spread": [2.1, null, null]}}}, "fastest_reaction_by_r²SCAN+rVV10_at_250_C": {"equation": "Ru(tmm)(CO)₃ → C₇H₅O₃Ru* + H*, by C–H scission", "doubts": ["Some of these results are doubtful; see the notes after them."], "sort": "scission of one of its C–H bonds", "lengths_at_its_top_Å": {"C–H, parting": 1.48}, "reaction_energy_eV": {"r²SCAN+rVV10": 0.01, "rev-vdW-DF2": 0.25, "optB88-vdW": 0.21, "spread": "0.24 eV"}, "vibrations": "estimated", "log10_prefactor_per_second_at_250_C": 11.9, "notes_on_the_results": {"doubts": ["By r²SCAN+rVV10 at 250 °C its H could return within a second, so its rate holds only if that H is carried off.", "Its saddle wasn't followed down to the reactants and the products."]}}}}, "precursor_on_a_layer_with_one_molecule_missing": {"Ru(0001)": {"cell": "1.57 nm², with 121 atoms in the slab and its layer, 2×2 k-points and a cutoff of 540 eV", "doubts": ["Some of these results are doubtful; see the notes after them."], "not_searched": ["No further reaction was searched, since in the learned potential the precursor reacts freely with the face itself."], "whole_molecule": {"held_by": "bonding of its C to the face's Ru, bonding of its O to the face's Ru and bonding of its Ru to the face's Ru", "shortest_distances_Å": {"its C to the face's Ru": 2.18}, "height_of_its_Ru_above_the_undisturbed_layer's_highest_heavy_atom_Å": 0.1, "bader_charge_of_the_bound_molecule_e": -1.33, "binding_energy_eV": {"r²SCAN+rVV10": -3.47, "rev-vdW-DF2": -2.89, "optB88-vdW": -2.72, "spread": "0.75 eV (22%)"}, "vibrations": "estimated", "desorption": {"log10_prefactor_per_second_at_250_C": 19.3, "log10_rate_constant_per_second": {"r²SCAN+rVV10": [-21.7, -13.9, -8.6], "rev-vdW-DF2": [-14.8, -8.3, -3.9], "optB88-vdW": [-12.8, -6.6, -2.5], "spread": [8.9, 7.3, 6.1]}}}, "notes_on_the_results": {"doubts": ["The search moved inhibitors by up to 1.5 Å across the face, and the energies include that. No barrier to those moves was calculated, so the layer may block more than this shows."]}}}, "comparison": {"about": "These are calculated steps on ideal slabs, and no forecast of whether or where a film grows, even where the methods agree. A rule that we built on such steps called 22 of 50 published cases of selective deposition rightly (44%), where always saying “no selectivity” gets 25. What follows comes from the same states as the rates above. The precursor's uptake is how often an empty site gains it for at least a second. Where the bound molecule stays that long, every collision is assumed to count, less any that a calculated saddle before that state turns back. Otherwise it's the collisions times the chance of its likeliest reaction that leaves its central atom there. It has a range where a product can fall back or carry that atom off, or where the whole molecule, if it ignored its neighbours, would fill most sites but leaves within a second, as the further step that uses that state up takes a second or no time. Where r²SCAN+rVV10 has a by-product leave within that second, its calculated exit is the further step, and gives no range. By our own criterion the inhibitor stays where a lone molecule takes the layer's form within 100 s at 100 Pa, and then can't return to the gas within a second. A form that loses an H to a metal, or an acidic one to a bare metallic nitride's N or a metal's adsorbed O (whose hop to the metal is assumed), stays instead unless it's over 0.2 eV uphill in free energy, with that H adsorbed or gone as H₂ at 0.1 Pa, and always where we lack the H's energy. The layer is then taken to be complete, unless heat removes one of its molecules, or takes one over the top of a scission on a metal (other than a β hydrogen's), within a second, which may only thin it, and the precursor then has no rate. Nor has it where a form that wouldn't last crosses such a top, or loses one of two fragments other than H, sooner than it returns to the gas. Otherwise, where no form stays the surface is taken to be clean, though a few molecules may still break there, and where only another form does, whose layer wasn't calculated, the precursor has no rate. A layer is full by our own cut-off on what a further molecule gains, and a missing molecule's site is as it was before the inhibitor came. Further bonds, cross-links and reactions of a molecule's leftover ligands are left out, and only a few sorts of loss were searched. A form that has given off a by-product is assumed not to return, though on a hydroxylated oxide it might, by taking a neighbouring OH's proton.", "the_inhibitor's_fate": {"Ru(0001)": {"note": "These leave out its decomposition, which has no calculated rate.", "r²SCAN+rVV10": ["stays as fragments unless it decomposes", "stays as fragments unless it decomposes", "stays as fragments unless it decomposes"], "rev-vdW-DF2": ["stays as fragments unless it decomposes", "stays as fragments unless it decomposes", "stays as fragments unless it decomposes"], "optB88-vdW": ["stays as fragments unless it decomposes", "stays as fragments unless it decomposes", "stays as fragments unless it decomposes"]}, "SiOCH": {"r²SCAN+rVV10": ["reacts too slowly to stay", "reacts too slowly to stay", "reacts too slowly to stay"], "rev-vdW-DF2": ["reacts too slowly to stay", "reacts too slowly to stay", "reacts too slowly to stay"], "optB88-vdW": ["reacts too slowly to stay", "reacts too slowly to stay", "reacts too slowly to stay"], "HSE06-D3(BJ)": ["reacts too slowly to stay", "reacts too slowly to stay", "reacts too slowly to stay"]}}, "log10_of_the_precursor's_uptake_on_Ru(0001)_over_that_on_SiOCH": {"without the inhibitor": {"r²SCAN+rVV10": [11.0, 10.3, "8.9 to 11.4"], "rev-vdW-DF2": [11.2, "9.9 to 11.8", "9.0 to 12.7"], "optB88-vdW": [8.2, "7.5 to 8.8", "7.0 to 10.2"], "spread": [3.0, 3.0, 2.5]}}, "at_250_C": {"the inhibitor": "By r²SCAN+rVV10, on Ru(0001) the inhibitor stays as fragments unless it decomposes, and on SiOCH it reacts too slowly to stay. On Ru(0001) the layer is of what a lone molecule went on to become (EtI → C₂H₄* + I* + ½ H₂) after scission of one of its C–H bonds, which might not happen in a crowd. On Ru(0001) one more molecule would still lower the free energy, by about 0.3 eV, so a real layer may be denser, and may block better. On Ru(0001) no rate is given for the layer's loss by heat or H₂. The film's own surface is like Ru(0001), so in this model further doses of the inhibitor would fare on the film as they do there.", "without the inhibitor": "By r²SCAN+rVV10, on Ru(0001) the precursor binds by 4.2 eV and stays, and is assumed to be taken up at every collision, which is an upper limit, as any barrier on its way in is left out. On Ru(0001) its bound state already has a bond far longer than in the gas, and so is partly reacted. On SiOCH the precursor is taken up by reacting (O–H* + Ru(tmm)(CO)₃ → O–Ru(CO)₃(tmm·H)*), at about 10^-6 s⁻¹. On SiOCH that reaction may have an easier way than the one that is given, so the rate may be too low. Its calculated uptake is at least tenfold faster on Ru(0001) by all 3 methods."}}, "run_times": {"about": "Measured hours of all the calculations that this pair draws on, most of which other records share. A card is a GPU.", "programs": ["dft", "dft", "PET-MAD-S 1.6.0", "simple-dftd3 1.7"], "r²SCAN+rVV10": {"core_hours": 948.26}, "rev-vdW-DF2": {"core_hours": 142.89}, "optB88-vdW": {"core_hours": 153.44}, "HSE06-D3(BJ)": {"core_hours": 6.4, "card_hours": 0.05}, "ωB97M-V": {"core_hours": 6.91, "card_hours": 0.1}, "searches, and other runs": {"core_hours": 304.26, "card_hours": 0.18}}}